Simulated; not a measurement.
{"property": "XPS core-level shifts at a defect", "host": "α-Al₂O₃", "formula": "Al2O3", "space_group": "R-3c", "defect": "Ga on a site of Al next to a vacancy of O", "symbol": "Ga_Al–v_O(0)", "charge": 0, "series": ["Core-level shifts of Ga in α-Al₂O₃", "Core-level shifts of the host's atoms around a guest on a site of Al next to a vacancy of O in α-Al₂O₃"], "method": "Every value is calculated by DFT, and not measured, in the plane-wave PAW program VASP 6.6.1. The cell has 190 sites, on a lattice from r²SCAN in our DFT code, with one mean-value k-point, a cutoff of 410 eV, a finer grid for the density than usual and the PAW files Al_GW, Ga_d_GW and O. The start is the lowest state of this charge in an earlier search of many sites, shapes and spins, in r²SCAN and HSE06. Its relaxation is in the meta-GGA r²SCAN, as a closed shell. That state's bonds, charges and core levels are used to choose at most three atoms, within 5.5 Å of the defect. On that structure, r²SCAN, the screened hybrid HSE06 and the GGA PBEsol give each one's binding energy as the difference of two total energies (ΔSCF), without and with a whole core hole. Its electron leaves the cell, the valence electrons relax, and the atoms and the other core electrons are held. The hole has no spin, and there is no spin–orbit coupling. Such an energy holds a constant of the PAW file, so only its shift is given, from a reference in the same supercell. Our own code aligns each cell with the perfect one by its far atoms' core levels, and takes out the potential of a charged defect's images, as Kumagai and Oba's point charges (Phys. Rev. B 89, 195205) in the crystal's calculated static permittivity. Bader charges are from critic2, with the smooth valence density summed in the whole density's basins, so they can differ from all-electron ones. The warm-ups start from neutral atoms' density, which in a charged cell draws a harmless warning from VASP's mixer (BRMIX).", "definitions": "A positive shift is to a higher binding energy. It's that between two peaks of one sample, with one Fermi level, in the limit of few defects. A defect that moves the Fermi level also moves all the peaks together, which isn't counted. A charged defect's own potential is counted, with no screening by free carriers or by a nearby defect of the other sign. The initial-state part is from the Kohn–Sham core level in the ground state, and the screening part is the rest, which is negative where the electrons screen the hole better than at the reference. The final state is the one that an SCF with a closed shell reached, and there are no satellites, widths or intensities. Few atoms lie beside a dilute defect, so a shift doesn't show that its peak could be seen. A small v is a vacancy.", "lab_check": "This method missed its lab check, whose mark was a mean miss of 25%. On 36 shifts of a host's atom with one or two known bonds changed, r²SCAN's mean miss was 0.63 eV, or 56% of the measured shifts' mean size (59% in HSE06 and 52% in PBEsol). Of the 34 that were measured at 0.3 eV or more, it gave 33 the right sign and 1 almost no shift, but it gave the smaller shift of Si–H in silicon the wrong sign. All are lines of O, C, Si, Ge or As, so no metal's line was checked, and none was measured at a lone defect in a bulk crystal. They are of the same bond at a surface, at an interface or in a film, where its strain, screening and charge differ. Our shift was too large in 13 of the 14 where our defect was charged (mostly O–H), and too small in 15 of the 22 where it was neutral. On 6 shifts between two forms of a guest, mostly in heavily doped or implanted samples, r²SCAN's mean miss was 2.55 eV (89%), with every sign right. Most of that miss is from two shifts in SiO₂ between forms of opposite charge, which it made about 2.5 times too large.", "known_error": "In our tests in r²SCAN, a cell about twice as large moved 35 shifts at 16 charged defects by a mean 0.02 eV (1.5% of their mean size) and at most 0.08, and 12 shifts at 6 neutral ones by a mean 0.04 eV (6%) and at most 0.15, at a deep defect in silicon. A cutoff of 600 eV with harder PAW files for the light elements moved 20 shifts by a mean 0.01 eV (0.7%). Like atoms' core levels in the perfect cells differ by up to 0.04 eV, and mostly by under 0.01, so a shift of under 0.1 eV means little. Searching 61 defects again, with three times the random moves, found a lower state at 7 of their 183 stable charges (4%).", "notes": ["In our tests on a few gas molecules, the frozen core of this PAW file for Al put two Al 2p shifts a mean 0.15 eV (12%) off all-electron ΔSCF's in PySCF."], "lines": [{"line": "Ga 2p", "atom": "Ga1", "which": "the defect's own Ga", "neighbours_in_r²SCAN": "4 O at 1.96 to 2.23 Å", "Bader_charge_in_r²SCAN_e": 0.7, "against": "the line of Ga_Al(0) in the same crystal", "shift_eV": {"r²SCAN": -0.44, "HSE06": -0.45, "PBEsol": -0.43}, "agreement_between_methods": "The three methods agree on the sign. They span 0.02 eV, or 5% of their mean size.", "parts_in_r²SCAN_eV": {"initial_state": 0.07, "screening": -0.51}, "alignment_and_images_included_in_r²SCAN_eV": -0.04, "reference_sites_in_r²SCAN": [{"neighbours": "6 O at 1.90 to 2.05 Å", "Bader_charge_e": 1.98}]}, {"line": "O 1s", "atom": "O7", "which": "the O whose bonds the defect changes most, or one of several such, which is on or near a site of its own, 2.2 Å from the nearest part of the defect", "neighbours_in_r²SCAN": "3 Al at 1.83 to 1.93 Å and 1 Ga at 2.17 Å", "Bader_charge_in_r²SCAN_e": -1.62, "against": "the line of O in the perfect crystal", "shift_eV": {"r²SCAN": -0.51, "HSE06": -0.49, "PBEsol": -0.49}, "agreement_between_methods": "The three methods agree on the sign. They span 0.02 eV, or 4% of their mean size.", "parts_in_r²SCAN_eV": {"initial_state": -0.24, "screening": -0.27}, "alignment_and_images_included_in_r²SCAN_eV": -0.03, "reference_sites_in_r²SCAN": [{"neighbours": "4 Al at 1.86 to 1.97 Å", "Bader_charge_e": -1.68}]}, {"line": "Al 2p", "atom": "Al2", "which": "the Al whose bonds the defect changes most, or one of several such, which is on or near a site of its own, 1.9 Å from the nearest part of the defect", "neighbours_in_r²SCAN": "5 O at 1.85 to 1.96 Å", "Bader_charge_in_r²SCAN_e": 2.44, "against": "the line of Al in the perfect crystal", "shift_eV": {"r²SCAN": -0.14, "HSE06": -0.11, "PBEsol": -0.1}, "agreement_between_methods": "The three methods don't settle the sign, as at least one is within 0.1 eV of zero. They span 0.04 eV, or 34% of their mean size.", "parts_in_r²SCAN_eV": {"initial_state": 0.27, "screening": -0.41}, "alignment_and_images_included_in_r²SCAN_eV": -0.03, "reference_sites_in_r²SCAN": [{"neighbours": "6 O at 1.86 to 1.97 Å", "Bader_charge_e": 2.52}]}], "structure_in_r²SCAN": {"shape": "One Ga lies 0.55 Å from a 6-fold site of Al, with 4 O at 1.96 to 2.23 Å. A 4-fold site of O is empty, 1.34 Å from the Ga.", "largest_force_eV_per_Å": 0.03, "triplet_above_the_closed_shell_at_this_structure_and_k_point_eV": 4.43, "nearest_and_most_shifted_atoms": {"columns": "atom, x, y and z (Å from the defect's middle), Bader charge (e), and initial-state shift (eV; Al 2p, Ga 2p and O 1s) from its own site in the perfect crystal, or for one of the defect's own atoms from its reference", "rows": ["Ga1 0.369 -0.509 0.229 +0.70 +0.07", "Al2 0.590 1.917 -1.115 +2.44 +0.27", "O3 2.257 -0.732 -0.256 -1.58 +0.04", "O4 -0.197 -2.354 -0.249 -1.58 +0.01", "Al5 -1.881 0.505 -1.586 +2.49 +0.26", "Al6 -1.902 0.496 1.176 +2.49 +0.11", "O7 1.296 0.437 1.952 -1.62 -0.24", "O8 -0.968 -0.836 1.979 -1.63 -0.23", "O9 -2.511 1.736 -0.226 -1.70 +0.39", "O10 -2.538 -0.738 -0.226 -1.70 +0.31", "O11 -0.898 1.862 -2.368 -1.70 +0.32", "O12 1.303 -2.163 2.014 -1.65 -0.89", "O13 -1.094 1.979 1.919 -1.69 +0.13", "O14 -1.090 -0.957 -2.381 -1.69 +0.20", "O15 1.294 0.623 -2.403 -1.69 +0.17", "O16 -0.169 3.351 -0.231 -1.68 +0.13", "Al17 0.562 -0.878 3.160 +2.53 -0.37", "Al18 2.927 -2.240 2.785 +2.52 -0.32"]}, "references": {"Ga_Al(0)": "One Ga lies on a 6-fold site of Al, with 6 O at 1.90 to 2.05 Å."}, "primitive_cell_Å": ["-4.7596 0.0000 0.0000", "2.3798 -4.1219 0.0000", "-2.3798 1.3740 4.3321"], "supercell_matrix": [[-2, -3, -1], [0, 2, -1], [3, 0, -1]], "nearest_image_Å": 12.7}, "run_times": ["r²SCAN relaxation in VASP, with core levels and a triplet's single point, 2 runs (189 to 190 atoms): 518 to 956 s each on 16 vCPUs (AMD EPYC, Intel Xeon).", "r²SCAN relaxation of the perfect cell in VASP, with core levels (190 atoms): 185 s on 16 vCPUs (Intel Xeon).", "r²SCAN single point in VASP, and its Bader charges in critic2, 3 runs (189 to 190 atoms): 324 to 488 s each on 16 vCPUs (AMD EPYC).", "r²SCAN single points without a core hole and with each, in VASP, from a semilocal warm-up, 4 runs (189 to 190 atoms): 357 to 1,269 s each on 16 vCPUs (AMD EPYC).", "HSE06 single point without a core hole, in VASP, from a semilocal warm-up, 3 runs (189 to 190 atoms): 898 to 1,252 s each on 16 vCPUs (AMD EPYC).", "HSE06 single point with a core hole, in VASP, from a semilocal warm-up, 6 runs (189 to 190 atoms): 952 to 1,433 s each on 16 vCPUs (AMD EPYC, Intel Xeon).", "PBEsol single points without a core hole and with each, in VASP, from a semilocal warm-up, 4 runs (189 to 190 atoms): 172 to 497 s each on 16 vCPUs (AMD EPYC, Intel Xeon).", "PBEsol single point without a core hole, in VASP, from a semilocal warm-up (190 atoms): 137 s on 16 vCPUs (AMD EPYC)."]}